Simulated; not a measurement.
{"formula": "RbCaF3", "space_group": "Pm-3m", "property": "a first look at the mean thermal expansion and, from orthorhombic up, each axis's", "method": {"name": "quasi-harmonic phonons in a learned potential, starting from the crystal as relaxed in r²SCAN", "program": "the learned potential PET-OMat", "settings": {"potential": "PET-OMat"}, "in_general": "The potential, not DFT, relaxes the crystal, whose phonons are calculated with it pulled and pushed. Grüneisen's relation gives the expansion, at the volume of 0 K. A potential's phonons can change erratically with strain. Which axis expands most is often wrong. The potential gives the forces and stresses. Our own scripts relax the crystal and take its compliance and force constants by finite differences, phonopy interpolates those, and the scripts sum over the modes."}, "caution": "Some of these results are doubtful; see the notes after them.", "values": {"mean_linear_thermal_expansion_at_300_K_by_a_learned_potential_in_10⁻⁶/K": null, "mean_linear_thermal_expansion_from_300_to_1000_K_by_a_learned_potential_in_10⁻⁶/K": null, "mean_Grüneisen_parameter_at_300_K_by_a_learned_potential": null, "thermal_pressure_coefficient_at_300_K_by_a_learned_potential_in_MPa/K": null, "Reuss_bulk_modulus_at_300_K_by_a_learned_potential_in_GPa": null, "heat_capacity_at_constant_pressure_at_300_K_by_a_learned_potential_in_J/(K·mol_of_atoms)": null, "thermal_expansion_along_a_at_300_K_by_a_learned_potential_in_10⁻⁶/K": null, "thermal_expansion_along_b_at_300_K_by_a_learned_potential_in_10⁻⁶/K": null, "thermal_expansion_along_c_at_300_K_by_a_learned_potential_in_10⁻⁶/K": null}, "structure": {"cell": {"a": 4.45}, "sites": [["Rb", "1a", 0, 0, 0], ["Ca", "1b", 0.5, 0.5, 0.5], ["F", "3c", 0, 0.5, 0.5]], "relaxed_in": "r²SCAN", "starting_structure": "a measured one from the Crystallography Open Database"}, "notes_on_the_results": {"notes": ["Thermal expansion, quasi-harmonic to first order, in the learned potential PET-OMat, which learned PBE: not settled, since on a structure that the potential relaxed and DFT didn't, the crystal's phonons, averaged over its pulls and pushes, have an imaginary mode of 52i cm⁻¹ at q = (0.47, 0.47, 0.47), which has 100% of its kinetic energy on F. It may be unstable, or turn so under a slight strain, but a potential can also invent such a mode. Here q is in the reciprocal axes of the conventional cell."]}, "run_times": {"this_calculation": ["The learned potential PET-OMat, relaxation (5 atoms): 7 s on 4 vCPUs (Intel Xeon).", "The learned potential PET-OMat, relaxation, and quasi-harmonic phonons in supercells (5-atom unit cell): 22 s on 4 vCPUs (Intel Xeon).", "Together these used 1.9 vCPU-minutes."]}}